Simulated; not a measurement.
{"material": "amorphous SiO₂/largely crystalline HfO₂ with an oxide layer of 75% W and 25% Nb", "family": "dipole layers between amorphous silica and largely crystalline hafnia", "design": {"dopant": "W", "codopant": "Nb", "share": 25}, "added_cations_1e14_per_cm2": {"Nb": 1.81, "W": 5.44}, "method": "Learned potentials made this structure. NEP89 quenched the two films, and PET-MAD relaxed them, and then, with every mass set to 25 u, melted the middle of the stack at 5000 K, held it at 3200 K for 4.5 ps, cooled it to 1400 K in 9 ps and then to 100 K, and relaxed it. r²SCAN at 500 eV (PAW, Γ point, dipole correction) then relaxed it for up to 12 steps, towards 0.12 eV/Å. Atoms tagged 0 stayed where the potentials put them, and those tagged 2 moved as one body. The undoped stacks' and crystalline oxides' values were calculated beforehand in the DFT code, with the same PAW files. A threshold shift is the vacuum step of a blank, which is the same stack with a layer of HfO₂, less this stack's.", "check_against_measurements": "This method missed its check: for six elements, differences between mean shifts were 0.32 V off, where 0.25 was allowed and predicting no change gives 0.44. That supports a large change's direction, and not its size. The other quantities are unchecked. No measured shift was compared for Nb. No measured shift was compared for W.", "limits": "There is no silicon channel, gate metal or fixed charge, and the layer was put at the interface by hand. The potentials have no explicit long-range electrostatics. PET-MAD's energies favour large dipoles more than r²SCAN's do, so it probably exaggerates differences between layers. The slab's free faces can set its gap. The melt's height is fixed by an assumed volume for each oxide, which the added thickness mostly repeats.", "note": "This is one small glass. Its step scatters from glass to glass by 0.6 to 1.2 V, depending on the layer, so only the mean of many is a prediction. A state's shares are as the DFT code divides it among the atoms, and another division would give other shares.", "zero_of_the_shifts": "The blank only adds HfO₂ to HfO₂, which should shift nothing, yet its vacuum step lies 0.26 ± 0.05 V from that of the stack with no layer, for an unknown cause. So the zero of these shifts is unsure by about that much, and those from the blank were mostly more negative than the measured ones. This layer's mean shift is negative from the blank and positive from the stack with no layer, so the calculation doesn't show which way it moves a threshold.", "threshold_shift_of_all_cells_V": {"mean": -0.154, "standard_error": 0.077, "cells": 127, "mean_from_the_stack_with_no_layer": 0.11}, "r2SCAN": {"vacuum_step_hafnia_less_silica_eV": -1.174, "slab_gap_eV": 3.012, "highest_filled_state_shares": {"Si": 0.0, "O": 0.94, "Hf": 0.05, "W": 0.0, "Nb": 0.0}, "lowest_empty_state_shares": {"Si": 0.01, "O": 0.35, "Hf": 0.01, "W": 0.22, "Nb": 0.41}, "threshold_shift_V": -0.245, "largest_force_left_eV_per_angstrom": 0.05, "dopants": {"Nb": {"effective_coordination_number": 4.59, "oxygen_bond_angstrom": 1.916, "share_of_its_oxygens_on_Si": 0.1, "share_of_its_oxygens_on_Hf": 0.5}, "W": {"effective_coordination_number": 4.47, "oxygen_bond_angstrom": 1.829, "share_of_its_oxygens_on_Si": 0.11, "share_of_its_oxygens_on_Hf": 0.57}}, "Si_O_Si_bridges": 45, "oxygens_on_one_Si": 6, "O_O_bonds": 0}, "structure_from_the_learned_potentials": {"cell_angstrom": [10.5, 10.5, 31.0], "elements": "Si O O Si Si Si Si O O Si Si O Si O O O O O O Si O O Si O O O O Si O Si O Si O O O O O O Si O O O Si O Si O Si Si O Si O Si Si O O Si O O O O O O O Si O Si O O O O O O O O O Hf Hf Hf O O O Hf O Hf O Hf O Hf Hf Hf O O O Hf O O Hf Hf O O Hf Hf O O O Hf O O Hf O O Hf O O O O O Hf Hf O O Hf O O Hf O O Hf Hf O O O O O O O O O O O Hf O O O O O W O Nb O W O W O O O O O W W O O W O O O Nb O O O O O O O O", "tags": "0001100000110101011101100110010111110111010011111000110111100100101010101212122222122221221121121121212111221112112121221122122221112112112111221111111111111111111111111111111", "positions_angstrom": [[0.76, 0.581, 6.113], [4.452, 4.374, 8.279], [8.65, 3.185, 7.002], [2.537, 3.666, 11.881], [10.277, 4.864, 10.629], [4.683, 7.5, 6.812], [5.706, 1.906, 6.206], [0.191, 9.733, 6.82], [2.17, 0.05, 5.461], [8.631, 1.666, 6.413], [6.178, 6.826, 10.783], [4.614, 6.674, 10.41], [9.533, 9.768, 7.962], [7.868, 8.733, 14.369], [4.379, 6.017, 6.2], [1.046, 3.999, 11.259], [1.183, 1.844, 7.038], [1.574, 0.348, 10.97], [9.168, 4.838, 11.8], [7.953, 1.321, 12.084], [5.341, 3.475, 5.941], [5.553, 9.972, 9.477], [7.693, 4.453, 12.301], [3.704, 10.429, 7.716], [3.813, 7.754, 8.168], [4.188, 10.233, 11.737], [0.19, 6.437, 10.52], [9.352, 4.511, 7.606], [2.787, 3.875, 6.302], [2.439, 5.973, 13.796], [4.206, 8.718, 5.822], [7.38, 4.432, 15.502], [10.168, 9.974, 9.422], [8.603, 3.637, 16.174], [7.54, 4.559, 13.897], [6.796, 0.358, 11.504], [7.197, 1.58, 5.663], [6.18, 8.318, 11.5], [3.211, 4.371, 9.296], [6.64, 5.545, 11.67], [8.646, 0.603, 7.656], [3.666, 4.025, 10.776], [1.56, 3.396, 7.25], [2.054, 3.38, 8.795], [3.321, 7.143, 9.558], [10.205, 9.45, 16.936], [1.048, 7.537, 11.35], [3.084, 0.86, 11.227], [2.306, 8.056, 10.423], [7.62, 7.162, 7.961], [9.89, 1.242, 5.42], [4.726, 0.668, 8.746], [5.653, 9.806, 11.093], [2.838, 2.11, 12.241], [8.622, 8.436, 7.958], [0.054, 10.282, 10.954], [7.136, 6.858, 9.478], [3.82, 1.403, 9.867], [10.168, 10.478, 14.222], [9.582, 4.357, 9.202], [0.354, 4.46, 6.971], [0.134, 8.833, 11.708], [4.675, 0.869, 5.486], [4.265, 4.461, 6.655], [9.416, 0.814, 11.566], [3.661, 10.243, 6.09], [2.487, 5.811, 9.214], [8.454, 5.859, 7.377], [1.658, 6.848, 12.68], [5.608, 1.663, 7.823], [7.555, 2.873, 11.831], [6.298, 7.531, 7.074], [2.42, 9.595, 14.437], [6.48, 1.509, 25.578], [6.799, 6.509, 21.15], [5.042, 1.508, 24.052], [6.517, 1.839, 20.202], [10.298, 5.003, 24.048], [6.155, 10.257, 23.765], [8.925, 5.002, 25.516], [3.629, 6.763, 23.573], [10.292, 1.507, 24.049], [2.536, 3.882, 19.666], [5.04, 8.509, 24.058], [3.627, 10.261, 23.57], [7.628, 10.256, 25.15], [8.887, 3.248, 23.565], [3.15, 6.932, 21.578], [7.63, 6.756, 25.15], [7.631, 3.253, 25.148], [4.879, 3.059, 19.812], [7.021, 3.771, 20.964], [3.669, 8.513, 25.53], [3.575, 2.954, 21.346], [9.573, 5.068, 21.994], [8.88, 6.758, 23.565], [3.407, 10.226, 21.408], [6.019, 8.405, 20.281], [1.228, 8.508, 25.577], [4.401, 5.012, 21.691], [2.378, 6.758, 25.154], [8.974, 3.169, 21.414], [6.164, 3.256, 23.757], [4.36, 9.625, 19.688], [7.126, 0.102, 16.335], [0.86, 6.55, 16.556], [0.914, 3.255, 23.757], [6.486, 5.004, 25.578], [9.406, 3.177, 17.974], [1.828, 6.634, 18.469], [4.169, 7.006, 19.846], [2.38, 3.255, 25.151], [2.404, 1.405, 21.167], [10.048, 8.511, 21.961], [0.907, 6.757, 23.764], [1.491, 5.931, 20.974], [0.905, 10.259, 23.764], [8.796, 6.938, 21.439], [2.376, 10.259, 25.154], [8.921, 8.508, 25.52], [5.957, 3.588, 15.761], [3.198, 8.327, 18.475], [3.671, 1.508, 25.526], [3.636, 3.254, 23.569], [5.763, 5.143, 20.088], [6.156, 6.758, 23.766], [1.234, 5.005, 25.577], [10.292, 8.508, 24.05], [5.047, 5.005, 24.053], [2.224, 8.164, 16.539], [9.437, 6.675, 16.827], [10.173, 1.547, 21.933], [8.877, 10.258, 23.563], [0.499, 4.706, 17.635], [4.832, 8.494, 21.962], [6.481, 8.507, 25.58], [2.25, 8.64, 21.352], [6.863, 10.329, 19.403], [1.228, 1.511, 25.579], [4.922, 1.436, 21.81], [9.108, 10.322, 21.438], [9.342, 1.209, 17.287], [3.674, 5.006, 25.522], [8.921, 1.502, 25.523], [5.229, 9.672, 14.424], [9.12, 6.754, 19.445], [6.99, 10.153, 14.643], [7.701, 1.076, 13.7], [8.188, 10.231, 18.054], [4.988, 4.871, 18.124], [0.653, 0.41, 17.992], [3.688, 2.468, 17.093], [7.997, 6.446, 17.913], [2.918, 4.587, 13.14], [9.694, 10.214, 19.368], [4.547, 8.629, 16.969], [6.404, 6.948, 18.794], [8.496, 2.246, 19.549], [1.226, 4.995, 19.405], [5.184, 3.221, 17.411], [1.512, 0.52, 16.405], [3.697, 6.932, 14.347], [0.644, 9.549, 15.258], [7.894, 4.704, 18.491], [7.901, 8.502, 17.715], [10.267, 4.022, 19.907], [3.781, 8.586, 15.244], [7.686, 8.821, 21.266], [6.392, 2.042, 18.062], [1.878, 9.84, 18.837], [0.767, 2.087, 18.522], [1.624, 5.53, 15.092], [0.266, 7.842, 14.91], [7.13, 5.86, 16.263], [7.665, 1.25, 21.711]]}, "structure_after_r2SCAN": {"cell_angstrom": [10.5, 10.5, 31.0], "elements": "Si O O Si Si Si Si O O Si Si O Si O O O O O O Si O O Si O O O O Si O Si O Si O O O O O O Si O O O Si O Si O Si Si O Si O Si Si O O Si O O O O O O O Si O Si O O O O O O O O O Hf Hf Hf O O O Hf O Hf O Hf O Hf Hf Hf O O O Hf O O Hf Hf O O Hf Hf O O O Hf O O Hf O O Hf O O O O O Hf Hf O O Hf O O Hf O O Hf Hf O O O O O O O O O O O Hf O O O O O W O Nb O W O W O O O O O W W O O W O O O Nb O O O O O O O O", "tags": "0001100000110101011101100110010111110111010011111000110111100100101010101212122222122221221121121121212111221112112121221122122221112112112111221111111111111111111111111111111", "positions_angstrom": [[0.76, 0.581, 6.113], [4.452, 4.374, 8.279], [8.65, 3.185, 7.002], [2.514, 3.695, 11.899], [10.259, 4.878, 10.633], [4.683, 7.5, 6.812], [5.706, 1.906, 6.206], [0.191, 9.733, 6.82], [2.17, 0.05, 5.461], [8.631, 1.666, 6.413], [6.162, 6.846, 10.776], [4.599, 6.688, 10.406], [9.533, 9.768, 7.962], [8.113, 8.876, 14.588], [4.379, 6.017, 6.2], [1.027, 4.018, 11.26], [1.183, 1.844, 7.038], [1.548, 0.379, 10.966], [9.146, 4.851, 11.798], [7.947, 1.352, 12.113], [5.341, 3.475, 5.941], [5.587, 10.022, 9.509], [7.67, 4.489, 12.313], [3.704, 10.429, 7.716], [3.813, 7.754, 8.168], [4.152, 10.239, 11.73], [0.166, 6.452, 10.517], [9.352, 4.511, 7.606], [2.787, 3.875, 6.302], [2.396, 6.008, 13.82], [4.206, 8.718, 5.822], [7.365, 4.606, 15.517], [10.176, 9.971, 9.413], [8.593, 3.81, 16.172], [7.515, 4.66, 13.903], [6.749, 0.371, 11.64], [7.197, 1.58, 5.663], [6.171, 8.333, 11.494], [3.205, 4.378, 9.297], [6.619, 5.566, 11.661], [8.646, 0.603, 7.656], [3.641, 4.065, 10.791], [1.56, 3.396, 7.25], [2.054, 3.38, 8.795], [3.305, 7.148, 9.554], [10.256, 9.685, 16.806], [1.031, 7.552, 11.342], [3.063, 0.88, 11.219], [2.284, 8.065, 10.404], [7.62, 7.162, 7.961], [9.89, 1.242, 5.42], [4.726, 0.668, 8.746], [5.634, 9.829, 11.127], [2.826, 2.135, 12.23], [8.622, 8.436, 7.958], [0.036, 10.299, 10.947], [7.125, 6.866, 9.474], [3.805, 1.41, 9.854], [10.446, 10.677, 14.057], [9.582, 4.357, 9.202], [0.354, 4.46, 6.971], [0.118, 8.849, 11.697], [4.675, 0.869, 5.486], [4.265, 4.461, 6.655], [9.37, 0.826, 11.514], [3.661, 10.243, 6.09], [2.479, 5.816, 9.196], [8.454, 5.859, 7.377], [1.652, 6.866, 12.665], [5.608, 1.663, 7.823], [7.525, 2.9, 11.866], [6.298, 7.531, 7.074], [2.612, 9.737, 14.474], [6.368, 1.743, 25.58], [6.727, 6.735, 21.147], [4.93, 1.742, 24.055], [6.41, 2.079, 20.213], [10.185, 5.237, 24.05], [6.042, 10.49, 23.768], [8.813, 5.236, 25.519], [3.516, 6.997, 23.575], [10.18, 1.741, 24.052], [2.435, 4.148, 19.694], [4.927, 8.743, 24.06], [3.514, 10.495, 23.572], [7.515, 10.49, 25.153], [8.774, 3.481, 23.567], [3.088, 7.16, 21.579], [7.518, 6.989, 25.153], [7.518, 3.486, 25.151], [4.775, 3.31, 19.786], [6.943, 4.006, 20.914], [3.557, 8.747, 25.532], [3.483, 3.187, 21.341], [9.479, 5.291, 22.0], [8.768, 6.991, 23.568], [3.327, 10.451, 21.392], [5.958, 8.634, 20.279], [1.116, 8.742, 25.58], [4.319, 5.242, 21.705], [2.265, 6.991, 25.157], [8.876, 3.386, 21.417], [6.051, 3.49, 23.759], [4.293, 9.846, 19.673], [7.047, 0.282, 16.339], [0.833, 6.744, 16.541], [0.802, 3.489, 23.76], [6.374, 5.238, 25.58], [9.372, 3.367, 17.977], [1.758, 6.858, 18.487], [4.137, 7.218, 19.852], [2.267, 3.489, 25.154], [2.331, 1.635, 21.155], [9.967, 8.75, 21.958], [0.794, 6.991, 23.767], [1.395, 6.178, 21.007], [0.792, 10.492, 23.766], [8.724, 7.167, 21.449], [2.263, 10.492, 25.156], [8.809, 8.741, 25.523], [5.936, 3.797, 15.816], [3.134, 8.527, 18.474], [3.558, 1.742, 25.529], [3.523, 3.488, 23.571], [5.675, 5.396, 20.082], [6.043, 6.992, 23.769], [1.121, 5.239, 25.58], [10.179, 8.742, 24.052], [4.934, 5.239, 24.056], [2.238, 8.314, 16.534], [9.437, 7.002, 16.848], [10.08, 1.766, 21.932], [8.764, 10.492, 23.566], [0.424, 4.936, 17.668], [4.746, 8.73, 21.957], [6.369, 8.74, 25.583], [2.189, 8.859, 21.303], [6.785, 10.562, 19.473], [1.116, 1.745, 25.581], [4.832, 1.677, 21.799], [9.019, 10.551, 21.428], [9.299, 1.396, 17.258], [3.562, 5.24, 25.525], [8.808, 1.736, 25.526], [5.394, 9.542, 14.374], [9.108, 6.936, 19.466], [7.08, 10.208, 14.682], [7.829, 1.119, 13.74], [8.108, 10.512, 18.117], [4.953, 5.122, 18.113], [0.629, 0.612, 17.887], [3.58, 2.786, 17.047], [7.992, 6.675, 17.913], [2.865, 4.605, 13.177], [9.63, 10.42, 19.359], [4.563, 8.724, 17.004], [6.404, 7.171, 18.786], [8.416, 2.43, 19.519], [1.106, 5.247, 19.447], [5.098, 3.449, 17.44], [1.583, 0.746, 16.366], [3.654, 6.952, 14.39], [0.788, 9.731, 15.19], [7.916, 4.929, 18.447], [7.906, 8.774, 17.786], [10.201, 4.197, 19.939], [3.869, 8.616, 15.263], [7.605, 9.036, 21.297], [6.263, 2.204, 18.084], [1.808, 10.044, 18.797], [0.721, 2.286, 18.464], [1.536, 5.628, 15.11], [0.367, 8.035, 14.845], [7.169, 6.066, 16.24], [7.585, 1.518, 21.715]]}, "run_times": ["melt and quench of 2 cells with the learned potential PET-MAD, 64 runs (175 atoms): 2,221 to 6,387 s each on 4 vCPUs (AMD EPYC, Intel Xeon).", "r²SCAN relaxation, 128 runs (175 atoms): 112 to 1,471 s each on 16 vCPUs (AMD EPYC, Intel Xeon).", "HSE06 single point, 4 runs (175 atoms): 628 to 1,194 s each on 16 vCPUs (AMD EPYC, Intel Xeon)."]}